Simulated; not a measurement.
{"formula": "CoS2", "space_group": "Pa-3", "property": "the elastic constants, and the bulk, shear and Young's moduli", "method": {"name": "small strains, starting from the crystal as relaxed in PBE", "program": "our DFT code", "run_in": "PBE", "as_run": ["Our DFT code strained the relaxed crystal, in PBE."], "in_general": "The cell is strained slightly along each independent direction, its atoms are relaxed, and the elastic constants are read from the stresses, in the ground state's own method and magnetic order. The moduli are Hill's means for a dense polycrystal at 0 K. They say how a perfect crystal gives at first, and nothing of when it yields or breaks. Our DFT code, VASP or ABINIT gives the forces and stresses, and our own scripts fit the constants to them. Outside our DFT code they also relax the atoms, and they correct VASP's stress for its cutoff.", "caveats": ["The ground state's runs didn't search the filling of the open d or f shell, so a state of lower energy, perhaps with a gap, may have been missed."]}, "notes": ["Our DFT code strained the relaxed crystal, in PBE."], "structure": {"cell": {"a": 5.507}, "sites": [["Co", "4a", 0, 0, 0], ["S", "8c", 0.3874, 0.3874, 0.3874]], "relaxed_in": "PBE", "starting_structure": "a measured one from the Crystallography Open Database"}, "values": {"bulk_modulus_in_GPa": 118, "shear_modulus_in_GPa": 73, "Young's_modulus_in_GPa": 182}, "notes_on_the_results": {"notes": ["Elastic constants in GPa (atoms relaxed under strains of about 2%): C₁₁ = 216, C₁₂ = 68.2, C₄₄ = 73.0.", "A polycrystal, by Hill's mean: bulk modulus 118 GPa, shear modulus 73.5 GPa, Young's modulus 182 GPa, Poisson's ratio 0.24."]}, "run_times": {"this_calculation": ["Our DFT code, PBE relaxation in a fixed cell for the elastic constants, 3 runs (12 atoms, 12×12×12 k-mesh, spin-polarised): from 96 s (2 steps) to 9.2 min (4 steps) on 16 vCPUs (Intel Xeon), summing to 17 min."]}}